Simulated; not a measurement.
{"formula": "Zn2PN3", "space_group": "Cmc2_1", "property": "relaxed structure and ground state", "method": {"name": "rVV10", "program": "VASP 6.6.1", "in_general": "The crystal is relaxed with density functional theory in VASP, a plane-wave PAW code, using rVV10, a nonlocal van der Waals functional, with spin. DFT starts from a learned potential's guess (PET-MAD or PET-OMat) where that lies near the starting structure, and from the starting structure too where the guess goes far. A few collinear magnetic orders are tried wherever a moment survives, and the relaxation keeps the starting symmetry unless such an order lowers it. All this is at 0 K, for perfectly ordered crystals, without zero-point energy, spin–orbit coupling or a Hubbard U. VASP gives the energies, forces and stresses, and our own optimiser moves the atoms and the cell, with the stress corrected for the finite cutoff."}, "structure": {"cell": {"a": 9.442, "b": 5.523, "c": 5.018}, "sites": [["Zn", "8b", 0.1649, 0.1582, 0], ["P", "4a", 0, 0.3408, 0.4846], ["N", "4a", 0, 0.3808, 0.8308], ["N", "8b", 0.1444, 0.1967, 0.4024]], "relaxed_in": "rVV10", "starting_structure": "a calculated one from the Materials Project", "before_relaxation": {"space_group": "Cmc2_1", "cell": {"a": 9.332, "b": 5.45, "c": 4.93}, "sites": [["Zn", "8b", 0.1648, 0.1592, 0], ["P", "4a", 0, 0.3404, 0.4871], ["N", "4a", 0, 0.3821, 0.8326], ["N", "8b", 0.1441, 0.1962, 0.4048]]}}, "values": {"volume_Å3_per_atom": 10.9, "density_g_per_cm3": 5.17, "formation_energy_eV_per_atom": -0.401, "band_gap_eV": 2.32, "least_direct_gap_eV": 3.05, "magnetic_order": "none"}, "notes_on_the_results": {"notes": ["Relaxed Zn₂PN₃: space group Cmc2_1, 12 atoms in the primitive cell, 10.90 Å³ per atom, 5.17 g/cm³", "Neighbours: Zn has 4 N (2 at 2.03, 1 at 2.04 and 1 at 2.16 Å) [ZnN₄ tetrahedron, angles 105 to 114°]. P has 4 N (2 at 1.63, 1 at 1.72 and 1 at 1.75 Å). N1 has 2 P at 1.72 and 1.75 Å (124° apart) and 2 Zn at 2.16 Å. N2 has 1 P at 1.63 Å and 3 Zn (2 at 2.03 and 1 at 2.04 Å). The shortest Zn–Zn distance is 3.06 Å.", "Formation energy: −0.401 eV per atom, from hcp Zn (space group P6_3/mmc), black P (space group Cmce; measured enthalpies usually start from red P or else from white P, which lies higher) and N₂ molecules.", "Magnetism: no moments survive from a start with parallel spins.", "Band gap (rVV10): 2.32 eV, indirect, from a point near k = (0, 0.67, 0) to Γ. The least direct gap is 3.05 eV, at Γ. Here k is in the reciprocal axes of the conventional cell."]}, "run_times": {"this_calculation": ["VASP, rVV10 single point, 2 runs (12 atoms): 37 s (36 k-points, spin-polarised, light settings) and 72 s (160 k-points) on 16 vCPUs.", "The learned potential PET-OMat, finite-difference Hessian to precondition DFT's relaxation (12 atoms): 8 s on 4 vCPUs (AMD EPYC).", "VASP, rVV10 relaxation (12 atoms, 36 k-points, 3 steps): 1.8 min on 16 vCPUs (Intel Xeon).", "VASP, rVV10 single point with band energies (12 atoms, 72 k-points, bands at 110 k-points): 2.4 min on 16 vCPUs (Intel Xeon).", "Together these used 97 vCPU-minutes."]}}